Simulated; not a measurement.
{"material": "amorphous SiO₂/largely crystalline HfO₂ with an oxide layer of 50% B and 50% Y", "family": "dipole layers between amorphous silica and largely crystalline hafnia", "design": {"dopant": "B", "codopant": "Y", "share": 50}, "added_cations_1e14_per_cm2": {"B": 3.63, "Y": 3.63}, "method": "Learned potentials made this structure. NEP89 quenched the two films, and PET-MAD relaxed them, and then, with every mass set to 25 u, melted the middle of the stack at 5000 K, held it at 3200 K for 4.5 ps, cooled it to 1400 K in 9 ps and then to 100 K, and relaxed it. r²SCAN at 500 eV (PAW, Γ point, dipole correction) then relaxed it for up to 12 steps, towards 0.12 eV/Å. Atoms tagged 0 stayed where the potentials put them, and those tagged 2 moved as one body. The undoped stacks' and crystalline oxides' values were calculated beforehand in the DFT code, with the same PAW files. A threshold shift is the vacuum step of a blank, which is the same stack with a layer of HfO₂, less this stack's.", "check_against_measurements": "This method missed its check: for six elements, differences between mean shifts were 0.32 V off, where 0.25 was allowed and predicting no change gives 0.44. That supports a large change's direction, and not its size. The other quantities are unchecked. No measured shift was compared for B. Measured with Y alone, in other stacks: −0.14 V for 0.1 nm of its oxide, and −0.22 V for 0.7 nm (Zheng et al., IEEE Transactions on Electron Devices, 2022).", "limits": "There is no silicon channel, gate metal or fixed charge, and the layer was put at the interface by hand. The potentials have no explicit long-range electrostatics. PET-MAD's energies favour large dipoles more than r²SCAN's do, so it probably exaggerates differences between layers. The slab's free faces can set its gap. The melt's height is fixed by an assumed volume for each oxide, which the added thickness mostly repeats.", "note": "This is one small glass. Its step scatters from glass to glass by 0.6 to 1.2 V, depending on the layer, so only the mean of many is a prediction. A state's shares are as the DFT code divides it among the atoms, and another division would give other shares.", "zero_of_the_shifts": "The blank only adds HfO₂ to HfO₂, which should shift nothing, yet its vacuum step lies 0.26 ± 0.05 V from that of the stack with no layer, for an unknown cause. So the zero of these shifts is unsure by about that much, and those from the blank were mostly more negative than the measured ones. This layer's mean shift is negative from the blank and positive from the stack with no layer, so the calculation doesn't show which way it moves a threshold.", "threshold_shift_of_all_cells_V": {"mean": -0.194, "standard_error": 0.08, "cells": 128, "mean_from_the_stack_with_no_layer": 0.071}, "r2SCAN": {"vacuum_step_hafnia_less_silica_eV": 0.47, "slab_gap_eV": 3.596, "highest_filled_state_shares": {"O": 0.94, "Si": 0.0, "Hf": 0.02, "B": 0.0, "Y": 0.04}, "lowest_empty_state_shares": {"O": 0.68, "Si": 0.25, "Hf": 0.0, "B": 0.0, "Y": 0.06}, "threshold_shift_V": -1.995, "largest_force_left_eV_per_angstrom": 0.109, "dopants": {"B": {"effective_coordination_number": 2.95, "oxygen_bond_angstrom": 1.368, "share_of_its_oxygens_on_Si": 0.18, "share_of_its_oxygens_on_Hf": 0.45}, "Y": {"effective_coordination_number": 4.74, "oxygen_bond_angstrom": 2.244, "share_of_its_oxygens_on_Si": 0.5, "share_of_its_oxygens_on_Hf": 0.31}}, "Si_O_Si_bridges": 44, "oxygens_on_one_Si": 7, "O_O_bonds": 0}, "structure_from_the_learned_potentials": {"cell_angstrom": [10.5, 10.5, 29.0], "elements": "O Si Si O O O Si O O O O Si O Si Si O Si Si O O O Si Si O O O O O O O O O Si O O O Si Si O O O Si O O O O Si O Si O Si O O O O Si O O Si Si O O Si Si O O Si O Si O O O Hf O O Hf O O Hf O O O Hf Hf Hf O O Hf O O Hf O O Hf O O O Hf O O O O O O Hf Hf O O O O O O O O O O O Hf Hf O O O O O O Hf Hf O O Hf O O Hf Hf Hf O O O O Hf O Hf Hf Hf B B B O Y Y O O O O O O B Y O O O O Y O", "tags": "11011110011110101111101110110111100101000000001100000110011111001001000012212211222112212211122211111112211121121222122111212212221122222111122111111111111111111111", "positions_angstrom": [[1.443, 2.384, 9.582], [1.732, 8.108, 9.467], [0.545, 3.571, 8.879], [0.345, 2.693, 12.103], [0.002, 4.452, 10.091], [8.297, 2.812, 11.948], [4.426, 1.913, 11.519], [4.433, 6.752, 5.292], [5.133, 9.379, 5.788], [9.656, 0.977, 10.627], [4.857, 5.509, 9.525], [9.294, 7.808, 10.715], [6.322, 10.482, 13.442], [8.955, 9.348, 6.929], [5.635, 9.734, 12.238], [5.259, 4.156, 5.348], [1.225, 8.61, 14.022], [9.914, 10.104, 14.272], [2.381, 8.884, 12.893], [4.873, 1.704, 9.987], [8.781, 7.113, 12.068], [8.358, 6.497, 8.182], [2.65, 9.882, 11.686], [7.213, 4.926, 12.608], [3.032, 2.684, 11.685], [4.256, 7.725, 7.73], [8.852, 6.609, 9.69], [1.575, 4.974, 15.524], [6.817, 6.023, 8.106], [5.613, 2.751, 12.243], [10.193, 8.751, 13.377], [8.551, 9.194, 10.352], [5.907, 0.558, 9.445], [9.848, 2.943, 7.905], [9.446, 10.3, 8.143], [5.637, 5.83, 14.994], [4.066, 5.213, 5.726], [1.582, 2.142, 11.168], [5.896, 3.523, 7.759], [5.955, 1.586, 5.833], [10.474, 4.151, 5.616], [6.244, 3.152, 6.213], [1.408, 8.662, 7.966], [2.59, 8.597, 5.725], [10.284, 9.016, 6.003], [8.441, 7.936, 7.503], [6.892, 3.653, 11.705], [1.586, 0.565, 11.555], [6.064, 0.06, 6.447], [7.864, 3.404, 6.026], [1.165, 8.214, 6.433], [2.559, 4.74, 5.279], [1.379, 4.453, 7.782], [7.459, 0.998, 9.343], [5.414, 8.176, 12.398], [1.242, 4.994, 6.23], [0.971, 6.608, 6.262], [2.514, 6.689, 9.34], [9.501, 1.735, 12.037], [8.79, 0.108, 9.583], [5.946, 9.961, 10.635], [6.862, 4.037, 10.122], [9.262, 3.897, 6.69], [3.867, 6.323, 8.519], [2.746, 9.135, 10.264], [5.434, 0.229, 7.946], [4.122, 8.143, 6.132], [0.411, 7.974, 10.427], [6.134, 4.733, 8.82], [9.126, 5.378, 7.332], [7.634, 10.082, 6.29], [3.843, 5.244, 7.325], [3.934, 2.118, 17.96], [5.552, 7.671, 21.905], [5.55, 10.394, 21.711], [0.237, 2.378, 18.502], [9.051, 7.67, 21.903], [7.303, 5.184, 23.666], [0.465, 7.537, 18.239], [9.089, 3.601, 18.038], [9.054, 10.394, 21.712], [0.301, 2.744, 23.716], [9.051, 3.891, 23.293], [9.032, 4.988, 19.572], [7.421, 2.351, 18.23], [3.8, 5.185, 23.666], [9.049, 2.42, 21.903], [3.823, 7.572, 18.25], [3.8, 7.993, 23.718], [7.301, 2.743, 23.721], [8.971, 10.229, 19.593], [0.306, 1.017, 20.084], [1.392, 3.905, 17.66], [9.053, 9.14, 23.295], [0.302, 7.992, 23.718], [0.302, 10.435, 23.668], [0.146, 9.047, 19.524], [2.031, 4.938, 19.572], [3.794, 9.004, 19.842], [8.294, 9.194, 17.637], [7.312, 6.285, 20.114], [7.324, 8.981, 19.947], [2.095, 6.318, 18.086], [0.3, 5.185, 23.666], [2.052, 3.89, 23.292], [7.201, 7.551, 18.512], [3.79, 6.23, 20.03], [4.516, 1.572, 15.972], [7.301, 10.433, 23.668], [3.838, 1.02, 19.929], [7.149, 2.135, 16.152], [9.053, 5.144, 21.708], [3.669, 3.704, 19.395], [2.052, 10.393, 21.711], [5.552, 5.145, 21.71], [5.552, 2.42, 21.906], [7.348, 1.076, 20.025], [5.552, 3.891, 23.293], [7.301, 6.556, 22.192], [0.361, 5.463, 13.564], [1.543, 7.202, 14.704], [0.327, 6.3, 20.014], [2.052, 2.419, 21.903], [5.694, 0.91, 18.088], [3.801, 2.744, 23.719], [3.801, 1.304, 22.194], [5.476, 4.813, 19.555], [7.302, 7.992, 23.72], [2.05, 5.144, 21.71], [2.052, 9.14, 23.294], [0.32, 3.751, 19.956], [2.141, 8.822, 18.005], [0.3, 6.555, 22.192], [5.552, 9.141, 23.295], [0.3, 1.304, 22.193], [2.051, 7.671, 21.902], [3.801, 10.434, 23.669], [5.659, 3.499, 17.856], [9.164, 1.093, 18.103], [2.089, 10.208, 19.517], [5.638, 6.239, 18.176], [7.3, 1.305, 22.194], [3.801, 6.556, 22.192], [5.525, 10.117, 19.632], [5.311, 7.076, 15.616], [9.127, 9.114, 16.55], [1.146, 5.862, 14.585], [9.008, 6.532, 18.182], [5.492, 3.585, 15.683], [6.179, 0.146, 15.845], [7.273, 3.806, 19.754], [3.408, 3.79, 16.523], [9.409, 0.828, 13.342], [5.57, 8.792, 18.045], [6.288, 8.059, 15.363], [8.787, 9.928, 15.439], [2.148, 4.273, 16.543], [6.835, 6.999, 13.456], [4.093, 0.27, 12.069], [4.157, 7.326, 16.258], [10.189, 8.315, 16.512], [2.019, 1.256, 18.095], [9.639, 5.0, 11.952], [0.979, 10.071, 14.815]]}, "structure_after_r2SCAN": {"cell_angstrom": [10.5, 10.5, 29.0], "elements": "O Si Si O O O Si O O O O Si O Si Si O Si Si O O O Si Si O O O O O O O O O Si O O O Si Si O O O Si O O O O Si O Si O Si O O O O Si O O Si Si O O Si Si O O Si O Si O O O Hf O O Hf O O Hf O O O Hf Hf Hf O O Hf O O Hf O O Hf O O O Hf O O O O O O Hf Hf O O O O O O O O O O O Hf Hf O O O O O O Hf Hf O O Hf O O Hf Hf Hf O O O O Hf O Hf Hf Hf B B B O Y Y O O O O O O B Y O O O O Y O", "tags": "11011110011110101111101110110111100101000000001100000110011111001001000012212211222112212211122211111112211121121222122111212212221122222111122111111111111111111111", "positions_angstrom": [[1.534, 2.462, 9.57], [1.77, 8.136, 9.462], [0.545, 3.571, 8.879], [0.449, 2.771, 12.041], [-0.046, 4.471, 10.034], [8.38, 2.827, 11.852], [4.532, 1.954, 11.526], [4.433, 6.752, 5.292], [5.133, 9.379, 5.788], [9.766, 1.052, 10.52], [4.855, 5.503, 9.518], [9.345, 7.865, 10.706], [6.509, 10.48, 13.215], [8.955, 9.348, 6.929], [5.722, 9.711, 12.104], [5.259, 4.156, 5.348], [1.384, 8.685, 13.937], [10.056, 10.155, 14.093], [2.566, 8.948, 12.839], [4.978, 1.765, 9.992], [8.855, 7.166, 12.057], [8.358, 6.497, 8.182], [2.757, 9.941, 11.625], [7.349, 4.939, 12.567], [3.148, 2.748, 11.67], [4.256, 7.725, 7.73], [8.871, 6.673, 9.678], [1.775, 4.978, 15.187], [6.817, 6.023, 8.106], [5.709, 2.803, 12.26], [10.405, 8.84, 13.169], [8.599, 9.262, 10.389], [5.945, 0.586, 9.419], [9.848, 2.943, 7.905], [9.446, 10.3, 8.143], [5.736, 5.849, 14.784], [4.066, 5.213, 5.726], [1.704, 2.21, 11.152], [5.896, 3.523, 7.759], [5.955, 1.586, 5.833], [10.474, 4.151, 5.616], [6.244, 3.152, 6.213], [1.408, 8.662, 7.966], [2.59, 8.597, 5.725], [10.284, 9.016, 6.003], [8.441, 7.936, 7.503], [6.99, 3.677, 11.675], [1.7, 0.631, 11.51], [6.064, 0.06, 6.447], [7.864, 3.404, 6.026], [1.165, 8.214, 6.433], [2.559, 4.74, 5.279], [1.379, 4.453, 7.782], [7.493, 1.035, 9.344], [5.445, 8.173, 12.3], [1.242, 4.994, 6.23], [0.971, 6.608, 6.262], [2.527, 6.702, 9.344], [9.616, 1.807, 11.931], [8.828, 0.149, 9.58], [5.936, 9.893, 10.488], [6.887, 4.054, 10.1], [9.262, 3.897, 6.69], [3.867, 6.323, 8.519], [2.795, 9.185, 10.203], [5.434, 0.229, 7.946], [4.122, 8.143, 6.132], [0.449, 8.015, 10.401], [6.134, 4.733, 8.82], [9.126, 5.378, 7.332], [7.634, 10.082, 6.29], [3.843, 5.244, 7.325], [4.083, 2.158, 17.63], [5.7, 7.698, 21.551], [5.699, 10.421, 21.357], [0.388, 2.408, 18.152], [9.2, 7.697, 21.549], [7.452, 5.212, 23.312], [0.606, 7.569, 17.915], [9.244, 3.65, 17.681], [9.202, 10.421, 21.358], [0.449, 2.771, 23.362], [9.2, 3.919, 22.939], [9.18, 5.018, 19.225], [7.58, 2.397, 17.901], [3.949, 5.212, 23.312], [9.198, 2.447, 21.549], [3.947, 7.626, 17.951], [3.949, 8.02, 23.364], [7.45, 2.77, 23.367], [9.106, 10.262, 19.261], [0.459, 1.05, 19.723], [1.549, 3.936, 17.316], [9.201, 9.168, 22.941], [0.451, 8.02, 23.364], [0.451, 10.462, 23.314], [0.281, 9.083, 19.177], [2.178, 4.969, 19.233], [3.927, 9.052, 19.509], [8.408, 9.242, 17.346], [7.439, 6.303, 19.75], [7.459, 9.004, 19.625], [2.237, 6.353, 17.743], [0.449, 5.212, 23.312], [2.201, 3.918, 22.939], [7.333, 7.586, 18.177], [3.943, 6.266, 19.676], [4.669, 1.571, 15.629], [7.45, 10.461, 23.314], [3.986, 1.063, 19.566], [7.308, 2.157, 15.818], [9.202, 5.172, 21.355], [3.821, 3.75, 19.036], [2.201, 10.42, 21.357], [5.701, 5.172, 21.356], [5.701, 2.447, 21.552], [7.498, 1.109, 19.667], [5.701, 3.918, 22.939], [7.45, 6.583, 21.838], [0.66, 5.636, 13.242], [1.705, 7.28, 14.612], [0.473, 6.333, 19.651], [2.201, 2.446, 21.549], [5.853, 0.97, 17.763], [3.95, 2.771, 23.365], [3.95, 1.332, 21.84], [5.633, 4.863, 19.203], [7.451, 8.02, 23.366], [2.199, 5.172, 21.356], [2.2, 9.168, 22.94], [0.467, 3.782, 19.601], [2.27, 8.87, 17.659], [0.449, 6.582, 21.838], [5.701, 9.168, 22.941], [0.449, 1.332, 21.839], [2.2, 7.698, 21.548], [3.95, 10.462, 23.315], [5.82, 3.545, 17.507], [9.316, 1.127, 17.754], [2.223, 10.256, 19.17], [5.773, 6.288, 17.814], [7.449, 1.332, 21.84], [3.95, 6.583, 21.838], [5.67, 10.158, 19.302], [5.431, 7.085, 15.418], [9.218, 9.126, 16.261], [1.383, 5.95, 14.34], [9.144, 6.576, 17.843], [5.65, 3.57, 15.338], [6.33, 0.152, 15.641], [7.428, 3.838, 19.405], [3.576, 3.79, 16.188], [9.557, 0.907, 13.223], [5.702, 8.856, 17.713], [6.48, 8.029, 15.228], [8.861, 9.941, 15.166], [2.326, 4.287, 16.222], [6.93, 7.038, 13.336], [4.202, 0.31, 12.004], [4.25, 7.406, 15.949], [10.277, 8.329, 16.184], [2.171, 1.298, 17.74], [9.728, 5.062, 11.919], [1.096, 10.153, 14.7]]}, "run_times": ["melt and quench of 2 cells with the learned potential PET-MAD, 64 runs (164 atoms): 2,114 to 5,485 s each on 4 vCPUs (AMD EPYC, Intel Xeon).", "r²SCAN relaxation, 128 runs (164 atoms): 118 to 1,173 s each on 16 vCPUs (AMD EPYC, Intel Xeon).", "HSE06 single point, 4 runs (164 atoms): 602 to 1,145 s each on 16 vCPUs (Intel Xeon)."]}